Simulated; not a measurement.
{"formula": "SrGdCrO4", "space_group": "I4mm", "property": "magnetic ground state among collinear orders", "method": {"name": "r²SCAN+U (U = 1 eV on Cr)", "program": "dft", "known_error": "On oxides and halides with a U in our tests, it told rightly whether a magnet has a net moment or is an antiferromagnet in 158 of 184, missed measured ordered moments by 0.3 μB on average, and gave an order to 10 of 11 that really have none. Its competing phases and elements may have used any of our builds. Put on one zero, their energies agreed within 0.13 meV per atom in nine of ten, but about one magnetic run in fifty ended in another state."}, "notes": ["The moments are spins alone, and a site's is that within a sphere whose radius is about 0.4 of its atom's shortest bond.", "In our tests on oxides, the gap in r²SCAN with a U missed measured ones by 0.5 eV on average, and was about as often too wide as too narrow."], "caution": "Some of these results are doubtful; see the notes after them.", "structure": {"cell": {"a": 3.823, "c": 12.139}, "sites": [["Sr", "2a", 0, 0, 0], ["Gd", "2a", 0, 0, 0.2824], ["Cr", "2a", 0, 0, 0.6425], ["O", "2a", 0, 0, 0.4687], ["O", "2a", 0, 0, 0.8065], ["O", "4b", 0, 0.5, 0.1527]], "relaxed_in": "r²SCAN+U (U = 1 eV on Cr)", "starting_structure": "a guess, made by putting other elements into a known structure and scaling its cell"}, "values": {"magnetic_order": "antiferromagnetic", "kind_of_order_is_decided_in_this_method": true, "net_moment_μB_per_formula_unit": 0.0, "site_moments_μB": {"Gd": [6.85, -6.85], "Cr": [2.3, -2.3]}, "list_of_orders": [{"order": "the ground state's order (spins opposed in all of the Cr–Cr pairs at 3.83 Å, half at 6.64 Å, half of the Cr–Gd pairs at 3.20 Å and all at 4.35 Å)", "energy_meV_per_magnetic_atom": -42}, {"order": "spins opposed in all of the Cr–Cr pairs at 3.83 Å, half at 6.64 Å, half of the Cr–Gd pairs at 3.20 Å and none at 4.35 Å", "energy_meV_per_magnetic_atom": -40}, {"order": "spins opposed in half of the Cr–Cr pairs at 3.83 Å, half at 6.64 Å, half of the Cr–Gd pairs at 3.20 Å and all at 4.35 Å", "energy_meV_per_magnetic_atom": -25}, {"order": "Cr opposed to Gd (spins opposed in none of the Cr–Cr pairs at 3.83 Å, none at 6.64 Å, all of the Cr–Gd pairs at 3.20 Å and all at 4.35 Å)", "energy_meV_per_magnetic_atom": -4.2}, {"order": "parallel spins", "energy_meV_per_magnetic_atom": 0}]}, "ground_state": {"method": "r²SCAN+U", "program": "dft", "energy_above_hull_meV_per_atom": 15}, "notes_on_the_results": {"notes": ["By their coarse meshes of k-points, the list's energies can be several meV off.", "Cr spins are opposed in all of the Cr–Cr pairs at 3.82 Å and in none at 5.41 Å. Gd spins are opposed in all of the Gd–Gd pairs at 3.82 Å and in none at 5.41 Å. The pairs of Cr spins that O bridges at over 140° are Cr–O–Cr at 3.82 Å (173°), all opposed.", "This is the lowest state found from eight collinear starts. The list's distances and energies, per Gd or Cr atom, are from rougher runs with fewer k-points, on the structure relaxed from parallel spins. With the two compared states relaxed and with the full k-points, this state lies 46 meV per Gd or Cr atom below parallel spins. The list leaves out further states, from −22 up."]}}